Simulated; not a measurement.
{"formula": "Ag5Au6", "space_group": "C2/m", "property": "electric field gradients and quadrupole couplings", "method": {"name": "r²SCAN", "program": "dft", "known_error": "These runs use's own PAW data, which differ from the ground state's."}, "notes": ["The gradients are for atoms at rest. Vzz is the tensor's principal value of largest size. A coupling is the size of eQVzz/h, for the isotope's tabulated quadrupole moment Q (Stone, IAEA, INDC(NDS)-0833, 2021). A site's number counts its element's sites in the structure's order.", "Spin–orbit coupling is left out, which can move the gradients at and beside Au. In our tests it moved some heavy elements' by next to nothing, and Bi's in Bi₂Se₃ by over half."], "caution": "Some of these results are doubtful; see the notes after them.", "structure": {"cell": {"a": 8.248, "b": 10.932, "c": 4.841, "beta": 114.55}, "sites": [["Ag", "2a", 0, 0, 0], ["Ag", "4g", 0, 0.2751, 0], ["Ag", "4h", 0, 0.1365, 0.5], ["Au", "4i", 0.3096, 0, 0.8847], ["Au", "8j", 0.1885, 0.3626, 0.619]], "relaxed_in": "r²SCAN", "starting_structure": "a calculated one from the Alexandria database"}, "values": {"sites": {"Ag1": {"Vzz_1e21_V_per_m2": -4.07, "asymmetry": 0.25}, "Ag2": {"Vzz_1e21_V_per_m2": -2.99, "asymmetry": 1.0}, "Ag3": {"Vzz_1e21_V_per_m2": 3.65, "asymmetry": 0.12}, "Au1": {"Vzz_1e21_V_per_m2": -6.04, "asymmetry": 0.54, "Vzz_axis": "at 33° to its shortest bond (to Au)", "isotope": "197Au", "quadrupole_coupling_size_MHz": 79.9, "highest_NQR_line_MHz": 41.8}, "Au2": {"Vzz_1e21_V_per_m2": 7.8, "asymmetry": 0.49, "Vzz_axis": "at 67° to its shortest bond (to Au)", "isotope": "197Au", "quadrupole_coupling_size_MHz": 103, "highest_NQR_line_MHz": 53.6}}}, "ground_state": {"method": "r²SCAN", "program": "dft", "energy_above_hull_meV_per_atom": 62, "magnetic_order": "none"}, "notes_on_the_results": {"notes": ["At Au1, a coarser mesh of k-points changes the gradient by 6%.", "By Löwdin's projections in the DFT code, Au1's d orbitals hold 9.80 electrons, and dxy + dx²−y² − (dxz + dyz)/2 − dz² is +0.01, with z along the axis of Vzz; Au2's d orbitals hold 9.80 electrons, and dxy + dx²−y² − (dxz + dyz)/2 − dz² is −0.02, with z along the axis of Vzz. These counts move charge from anions to cations, so they compare only between sites with like neighbours, and to about 0.03 electron. A positive imbalance makes Vzz more positive, but uneven p orbitals, which aren't counted, often outweigh it.", "The gradient at Au1 and Au2 is less sure than the known error says. Those of linear gold(I) were 11 to 38% too small, and those of square-planar gold(III) up to 1.9 mm/s off, most of all where the measured one is near zero.", "At Ag1, Ag2 and Ag3, a coarser mesh of k-points may change the gradient by up to a quarter, or by 0.04 × 10²¹ V/m² where it is small.", "Where the asymmetry is near 1, Vzz's sign and axis say little."]}, "run_times": {"this_property": ["r²SCAN single point with electric field gradients (11 atoms, 924 k-points): 57 s on 16 vCPUs (Intel Xeon).", "r²SCAN single point with electric field gradients on a coarser k-mesh as a check (11 atoms, 490 k-points): 1.8 min on 4 vCPUs (Intel Xeon).", "r²SCAN single point (11 atoms, 490 k-points): 41 s on 16 vCPUs (Intel Xeon).", "Together these used 33 vCPU-minutes."]}}